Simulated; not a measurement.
{"formula": "Ag3Sn4", "space_group": "C2/m", "property": "plasma frequency and Fermi velocity", "method": {"name": "r²SCAN", "program": "The DFT code and BoltzTraP2 26.3.1", "known_error": "In our tests on 28 metals, its plasma frequencies missed the measured ones by 13% in the median and were mostly too high, most of all in the magnets Fe and FeSn, at 1.7 and 2.6 times the measured."}, "notes": ["BoltzTraP2 interpolated the bands from 2646 irreducible k-points. The sums over the Fermi surface are at 300 K, without spin–orbit coupling. The plasma frequency is Drude's, unscreened. All electrons are taken to have one mean free path λ, which isn't calculated. Correlations that make electrons heavier are left out.", "The remaining notes are on the crystal's structure and ground state.", "r²SCAN puts grey tin, the reference for Sn, about 0.1 eV per atom too far below white tin, the metal (against the real difference in Mehl et al., arXiv:2010.07168). So a metal's formation energy can be about 0.1 eV too high for each Sn atom, as our fit to measured intermetallics also finds, with a wide scatter. That changes its energy above the hull only where elemental Sn is a competing phase."], "structure": {"cell": {"a": 13.237, "b": 4.437, "c": 5.873, "beta": 107.9}, "sites": [["Ag", "2a", 0, 0, 0], ["Ag", "4i", 0.2147, 0, 0.3364], ["Sn", "4i", 0.1752, 0, 0.8186], ["Sn", "4i", 0.4402, 0, 0.6772]], "relaxed_in": "r²SCAN", "starting_structure": "a calculated one from the Alexandria database"}, "values": {"plasma_frequency_eV": 6.39, "rms_fermi_velocity_1e5_m_per_s": 10.2, "resistivity_times_mean_free_path_1e-16_ohm_m2": 12.9, "lowest_plasma_frequency_eV": 5.98, "highest_plasma_frequency_eV": 6.79, "resistivity_times_mean_free_path_along_best_axis_1e-16_ohm_m2": 11.4, "resistivity_times_mean_free_path_along_worst_axis_1e-16_ohm_m2": 14.4}, "ground_state": {"method": "r²SCAN", "program": "dft", "energy_above_hull_meV_per_atom": 108, "magnetic_order": "none"}, "notes_on_the_results": {"notes": ["The plasma frequency is 6.79 eV at 8° from c, 6.38 along b and 5.98 at 8° from the normal to the bc plane, with a root mean square of 6.39. On their own k-mesh, these sums have 0.35 states per eV and atom at the Fermi level.", "The resistivity times λ is 11.4 × 10⁻¹⁶ Ω m² at 10° from c, 13.1 along b and 14.4 at 10° from the normal to the bc plane, with a harmonic mean of 12.9."]}, "run_times": {"this_property": ["r²SCAN single point with band energies, 8 runs (7 atoms, 315 k-points): from 9 s (bands at 146 k-points) to 22 s (bands at 1,323 k-points) on 16 vCPUs (AMD EPYC), summing to 2.3 min.", "BoltzTraP2, band interpolation and Boltzmann transport, 4 runs (7 atoms, 6 bands): from 11 s (146 irreducible k-points) to 42 s (2,646 irreducible k-points) on 4 vCPUs (AMD EPYC), summing to 76 s.", "Together these used 42 vCPU-minutes."]}}